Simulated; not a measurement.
{"series": "Hf0.5Zr0.5O2 with 2n Y on cation sites, n Ti on cation sites and n anion vacancies, in a cell of 32 formula units, stress-free", "what_changes": "the number n", "about": "These values are gathered from the members' own records, and the series may have further members that aren't given here. A pair of members is compared in the methods that have both. The methods disagree on it if two put it in opposite orders, each by more than any stated margin, and it's otherwise too close to tell if one is within that margin. Signs are counted likewise. A percentage is null where the mean size is within the margin. Agreement between methods doesn't show that they're right.", "quantities": [{"quantity": "the monoclinic (P2₁/c) phase's energy over the polar phase's, in meV per formula unit", "methods_and_checks": ["DFT, from structures that the learned potential PET-MAD proposed. Each semilocal functional has its own relaxations, and any other method is a single point on those of r²SCAN+rVV10. The nearest checks against measurements follow, for r²SCAN+rVV10. The tetragonal phase's energy over the monoclinic's at 0 K, against the heats of that change in hot HfO2 and ZrO2: 28% too high on 2 values (mark 30%); the change is 98% off. This missed our marks. Whether the dopants with which one lab found a high remanent polarisation (Y, La, Sr, Ba, Nd, Sm and Er) favour polar over monoclinic HfO2, at 6.25%, more than those with a low one (Al, Ga, In, Mg, Co and Ni): 42 of 42 pairs go the right way. This met our marks. The order within either group wasn't tested. Which way HfO2's phases move with more Y, Sr, Ba, Mg or Ce, against experiment: 5 of 6 go the right way. This met our marks. The wrong one is Mg's."], "members": [{"member": "n = 0 (Hf16Zr16O64)", "r²SCAN+rVV10": -38.9, "r²SCAN": -55.7, "PBEsol": -56.4, "LDA": -44.2, "HSE06": -65.6}, {"member": "n = 1 (Zr15Hf14Y2TiO63)", "r²SCAN+rVV10": -34.3, "r²SCAN": -50.3, "PBEsol": -50.7, "LDA": -38.2, "HSE06": -61.3}, {"member": "n = 2 (Hf13Zr13Y4Ti2O62)", "r²SCAN": -32.3, "PBEsol": -32.2, "LDA": -16.2, "HSE06": -42.4}]}, {"quantity": "the tetragonal (P4₂/nmc) phase's energy over the polar phase's, in meV per formula unit", "methods_and_checks": ["DFT, from structures that the learned potential PET-MAD proposed. Each semilocal functional has its own relaxations, and any other method is a single point on those of r²SCAN+rVV10. The nearest checks against measurements follow, for r²SCAN+rVV10. The tetragonal phase's energy over the monoclinic's at 0 K, against the heats of that change in hot HfO2 and ZrO2: 28% too high on 2 values (mark 30%); the change is 98% off. This missed our marks. Whether the dopants with which one lab found a high remanent polarisation (Y, La, Sr, Ba, Nd, Sm and Er) favour polar over monoclinic HfO2, at 6.25%, more than those with a low one (Al, Ga, In, Mg, Co and Ni): 42 of 42 pairs go the right way. This met our marks. The order within either group wasn't tested. Which way HfO2's phases move with more Y, Sr, Ba, Mg or Ce, against experiment: 5 of 6 go the right way. This met our marks. The wrong one is Mg's."], "members": [{"member": "n = 0 (Hf16Zr16O64)", "r²SCAN+rVV10": 53.9, "r²SCAN": 56.4, "PBEsol": 50.5, "LDA": 39.2, "HSE06": 54.2}, {"member": "n = 1 (Zr15Hf14Y2TiO63)", "r²SCAN+rVV10": 6.7, "r²SCAN": 12.5, "PBEsol": 6.5, "LDA": -8.4, "HSE06": 9.6}, {"member": "n = 2 (Hf13Zr13Y4Ti2O62)", "note": "Its own record lists a doubt. The cell that is listed as tetragonal is so only on average. It has distorted with the cell's own period, and only 67% of the Hf and Zr that could have eight bonds keep them. An undistorted tetragonal phase would lie higher.", "r²SCAN": -20.0, "PBEsol": -21.3, "LDA": -28.9, "HSE06": -23.8}]}, {"quantity": "the polar phase's gap, in eV", "methods_and_checks": ["DFT, from structures that the learned potential PET-MAD proposed. Each semilocal functional has its own relaxations, and any other method is a single point on those of r²SCAN+rVV10. The gap counts a defect's level. The nearest checks against measurements follow. The HSE06 gap, against a film of Hf0.5Zr0.5O2: 6% too high on 1 value (mark 10%). This met our marks."], "members": [{"member": "n = 0 (Hf16Zr16O64)", "r²SCAN+rVV10": 4.58, "r²SCAN": 4.58, "PBEsol": 4.03, "LDA": 4.05, "HSE06": 5.72}, {"member": "n = 1 (Zr15Hf14Y2TiO63)", "r²SCAN+rVV10": 3.1, "r²SCAN": 3.08, "PBEsol": 2.72, "LDA": 2.75, "HSE06": 4.37}, {"member": "n = 2 (Hf13Zr13Y4Ti2O62)", "r²SCAN+rVV10": 3.37, "r²SCAN": 3.37, "PBEsol": 3.0, "LDA": 3.0, "HSE06": 4.57}], "agreement": {"margin": 0.03, "all methods": {"on_each_member's_sign": {"agree": 3, "disagree": 0}, "on_each_pair's_order": {"agree": 3, "disagree": 0}}, "r²SCAN against r²SCAN+rVV10": {"on_each_member's_sign": {"agree": 3, "disagree": 0}, "on_each_pair's_order": {"agree": 3, "disagree": 0}, "mean_difference": -0.00667, "mean_absolute_difference_as_percent_of_the_mean_size": 0.2, "mean_absolute_difference_in_changes_between_members_as_percent_of_their_mean_size": 1.4}, "PBEsol against r²SCAN+rVV10": {"on_each_member's_sign": {"agree": 3, "disagree": 0}, "on_each_pair's_order": {"agree": 3, "disagree": 0}, "mean_difference": -0.433, "mean_absolute_difference_as_percent_of_the_mean_size": 11.8, "mean_absolute_difference_in_changes_between_members_as_percent_of_their_mean_size": 12.2}, "LDA against r²SCAN+rVV10": {"on_each_member's_sign": {"agree": 3, "disagree": 0}, "on_each_pair's_order": {"agree": 3, "disagree": 0}, "mean_difference": -0.417, "mean_absolute_difference_as_percent_of_the_mean_size": 11.3, "mean_absolute_difference_in_changes_between_members_as_percent_of_their_mean_size": 12.2}, "HSE06 against r²SCAN+rVV10": {"on_each_member's_sign": {"agree": 3, "disagree": 0}, "on_each_pair's_order": {"agree": 3, "disagree": 0}, "mean_difference": 1.2, "mean_absolute_difference_as_percent_of_the_mean_size": 32.7, "mean_absolute_difference_in_changes_between_members_as_percent_of_their_mean_size": 8.8}}}, {"quantity": "the barrier to uniform reversal by the tetragonal structure, in meV per formula unit", "methods_and_checks": ["DFT, from structures that the learned potential PET-MAD proposed. Each semilocal functional has its own relaxations, and any other method is a single point on those of r²SCAN+rVV10. A barrier is its top over the starting state, so it leaves out the larger climb from any lower structure on the way. Barriers have no measured values. The nearest checks against measurements follow, for r²SCAN+rVV10. The steepest slope of a uniform reversal's energy against its polarisation, on the route where it's least, against the coercive fields along c of (111) HfO2 films with Ce, Y or Zr: 7.7 times as large on 5 values (mark 50%). This missed our marks. Films switch by nuclei and moving walls."], "members": [{"member": "n = 0 (Hf16Zr16O64)", "r²SCAN+rVV10": 62.2, "r²SCAN": 61.1, "PBEsol": 59.2, "LDA": 56.9, "HSE06": 59.4}, {"member": "n = 1 (Zr15Hf14Y2TiO63)", "r²SCAN+rVV10": 33.7, "r²SCAN": 34.3, "PBEsol": 32.7, "LDA": 27.3, "HSE06": 34.3}, {"member": "n = 2 (Hf13Zr13Y4Ti2O62)", "note": "No value, as the reversed state distorted past our own limits for counting it as that phase, or changed its variant."}], "agreement": {"margin": 2.0, "all methods": {"on_each_member's_sign": {"agree": 2, "disagree": 0}, "on_each_pair's_order": {"agree": 1, "disagree": 0}}, "r²SCAN against r²SCAN+rVV10": {"on_each_member's_sign": {"agree": 2, "disagree": 0}, "on_each_pair's_order": {"agree": 1, "disagree": 0}, "mean_difference": -0.25, "mean_absolute_difference_as_percent_of_the_mean_size": 1.8, "mean_absolute_difference_in_changes_between_members_as_percent_of_their_mean_size": 6.0}, "PBEsol against r²SCAN+rVV10": {"on_each_member's_sign": {"agree": 2, "disagree": 0}, "on_each_pair's_order": {"agree": 1, "disagree": 0}, "mean_difference": -2.0, "mean_absolute_difference_as_percent_of_the_mean_size": 4.2, "mean_absolute_difference_in_changes_between_members_as_percent_of_their_mean_size": 7.0}, "LDA against r²SCAN+rVV10": {"on_each_member's_sign": {"agree": 2, "disagree": 0}, "on_each_pair's_order": {"agree": 1, "disagree": 0}, "mean_difference": -5.85, "mean_absolute_difference_as_percent_of_the_mean_size": 12.2, "mean_absolute_difference_in_changes_between_members_as_percent_of_their_mean_size": 3.9}, "HSE06 against r²SCAN+rVV10": {"on_each_member's_sign": {"agree": 2, "disagree": 0}, "on_each_pair's_order": {"agree": 1, "disagree": 0}, "mean_difference": -1.1, "mean_absolute_difference_as_percent_of_the_mean_size": 3.5, "mean_absolute_difference_in_changes_between_members_as_percent_of_their_mean_size": 11.9}}}, {"quantity": "the barrier to uniform reversal across the cation planes, in meV per formula unit", "methods_and_checks": ["DFT, from structures that the learned potential PET-MAD proposed. Each semilocal functional has its own relaxations, and any other method is a single point on those of r²SCAN+rVV10. A barrier is its top over the starting state, so it leaves out the larger climb from any lower structure on the way. Barriers have no measured values. The nearest checks against measurements follow, for r²SCAN+rVV10. The steepest slope of a uniform reversal's energy against its polarisation, on the route where it's least, against the coercive fields along c of (111) HfO2 films with Ce, Y or Zr: 7.7 times as large on 5 values (mark 50%). This missed our marks. Films switch by nuclei and moving walls."], "members": [{"member": "n = 0 (Hf16Zr16O64)", "r²SCAN+rVV10": 148.2, "r²SCAN": 161.8, "PBEsol": 152.4, "LDA": 148.3, "HSE06": 181.5}, {"member": "n = 1 (Zr15Hf14Y2TiO63)", "r²SCAN+rVV10": 139.9, "r²SCAN": 149.1, "PBEsol": 140.6, "LDA": 140.1, "HSE06": 164.9}, {"member": "n = 2 (Hf13Zr13Y4Ti2O62)", "r²SCAN+rVV10": 145.0, "r²SCAN": 146.7, "PBEsol": 140.6, "LDA": 149.2, "HSE06": 156.2}], "agreement": {"margin": 2.0, "all methods": {"on_each_member's_sign": {"agree": 3, "disagree": 0}, "on_each_pair's_order": {"agree": 1, "disagree": 1, "too_close_to_tell": 1}}, "r²SCAN against r²SCAN+rVV10": {"on_each_member's_sign": {"agree": 3, "disagree": 0}, "on_each_pair's_order": {"agree": 2, "disagree": 1}, "mean_difference": 8.17, "mean_absolute_difference_as_percent_of_the_mean_size": 5.7, "mean_absolute_difference_in_changes_between_members_as_percent_of_their_mean_size": 143.4}, "PBEsol against r²SCAN+rVV10": {"on_each_member's_sign": {"agree": 3, "disagree": 0}, "on_each_pair's_order": {"agree": 2, "disagree": 0, "too_close_to_tell": 1}, "mean_difference": 0.167, "mean_absolute_difference_as_percent_of_the_mean_size": 2.1, "mean_absolute_difference_in_changes_between_members_as_percent_of_their_mean_size": 103.6}, "LDA against r²SCAN+rVV10": {"on_each_member's_sign": {"agree": 3, "disagree": 0}, "on_each_pair's_order": {"agree": 2, "disagree": 0, "too_close_to_tell": 1}, "mean_difference": 1.5, "mean_absolute_difference_as_percent_of_the_mean_size": 1.0, "mean_absolute_difference_in_changes_between_members_as_percent_of_their_mean_size": 49.4}, "HSE06 against r²SCAN+rVV10": {"on_each_member's_sign": {"agree": 3, "disagree": 0}, "on_each_pair's_order": {"agree": 2, "disagree": 1}, "mean_difference": 23.2, "mean_absolute_difference_as_percent_of_the_mean_size": 16.0, "mean_absolute_difference_in_changes_between_members_as_percent_of_their_mean_size": 266.3}}}, {"quantity": "the barrier on the lowest free path found, in meV per formula unit", "methods_and_checks": ["DFT, from structures that the learned potential PET-MAD proposed. Each semilocal functional has its own relaxations, and any other method is a single point on those of r²SCAN+rVV10. A barrier is its top over the starting state, so it leaves out the larger climb from any lower structure on the way. On a free path the rows of atoms needn't reverse in step, so its barrier depends on the cell's size. The main method is r²SCAN+rVV10. The other methods have only the saddle that is highest in the main one. Barriers have no measured values. The nearest checks against measurements follow, for r²SCAN+rVV10. The steepest slope of a uniform reversal's energy against its polarisation, on the route where it's least, against the coercive fields along c of (111) HfO2 films with Ce, Y or Zr: 7.7 times as large on 5 values (mark 50%). This missed our marks. Films switch by nuclei and moving walls."], "members": [{"member": "n = 0 (Hf16Zr16O64)", "r²SCAN+rVV10": 56.8, "r²SCAN": 61.4, "PBEsol": 56.3, "LDA": 55.9}, {"member": "n = 1 (Zr15Hf14Y2TiO63)", "r²SCAN+rVV10": 26.6, "r²SCAN": 26.1, "PBEsol": 25.2, "HSE06": 24.9}, {"member": "n = 2 (Hf13Zr13Y4Ti2O62)", "note": "Not every route had a reversed state to search towards.", "r²SCAN+rVV10": 57.5, "r²SCAN": 54.3, "PBEsol": 53.3, "LDA": 59.5, "HSE06": 54.4}]}, {"quantity": "the polarisation that reverses by the tetragonal structure, in μC/cm²", "methods_and_checks": ["DFT, from structures that the learned potential PET-MAD proposed. Each semilocal functional has its own relaxations, and any other method is a single point on those of r²SCAN+rVV10. The nearest checks against measurements follow, for r²SCAN+rVV10. The polarisation by the tetragonal route, against spontaneous ones inferred from Y-doped HfO2 films: 12% off on 3 values (mark 20%). This met our marks. That polarisation, against √3 times the remanent one of (111) HfO2 films with Ce, Y or Zr: 2.1 times as large on 5 values (mark 20%); the changes are 46% off; 2 of 2 go the right way. This missed our marks. A remanent value counts only the part of a film that is polar and switches."], "members": [{"member": "n = 0 (Hf16Zr16O64)", "r²SCAN+rVV10": 53.8, "r²SCAN": 52.0, "PBEsol": 54.5, "LDA": 56.7}, {"member": "n = 1 (Zr15Hf14Y2TiO63)", "r²SCAN+rVV10": 48.4, "r²SCAN": 46.8, "PBEsol": 49.2, "LDA": 51.0}, {"member": "n = 2 (Hf13Zr13Y4Ti2O62)", "note": "No value, as the reversed state distorted past our own limits for counting it as that phase, or changed its variant."}], "agreement": {"margin": 0.3, "all methods": {"on_each_member's_sign": {"agree": 2, "disagree": 0}, "on_each_pair's_order": {"agree": 1, "disagree": 0}}, "r²SCAN against r²SCAN+rVV10": {"on_each_member's_sign": {"agree": 2, "disagree": 0}, "on_each_pair's_order": {"agree": 1, "disagree": 0}, "mean_difference": -1.7, "mean_absolute_difference_as_percent_of_the_mean_size": 3.3, "mean_absolute_difference_in_changes_between_members_as_percent_of_their_mean_size": 3.7}, "PBEsol against r²SCAN+rVV10": {"on_each_member's_sign": {"agree": 2, "disagree": 0}, "on_each_pair's_order": {"agree": 1, "disagree": 0}, "mean_difference": 0.75, "mean_absolute_difference_as_percent_of_the_mean_size": 1.5, "mean_absolute_difference_in_changes_between_members_as_percent_of_their_mean_size": 1.9}, "LDA against r²SCAN+rVV10": {"on_each_member's_sign": {"agree": 2, "disagree": 0}, "on_each_pair's_order": {"agree": 1, "disagree": 0}, "mean_difference": 2.75, "mean_absolute_difference_as_percent_of_the_mean_size": 5.4, "mean_absolute_difference_in_changes_between_members_as_percent_of_their_mean_size": 5.6}}}, {"quantity": "the polarisation that reverses across the cation planes, in μC/cm²", "methods_and_checks": ["DFT, from structures that the learned potential PET-MAD proposed. Each semilocal functional has its own relaxations, and any other method is a single point on those of r²SCAN+rVV10. The nearest checks against measurements follow, for r²SCAN+rVV10. The polarisation by the tetragonal route, against spontaneous ones inferred from Y-doped HfO2 films: 12% off on 3 values (mark 20%). This met our marks. That polarisation, against √3 times the remanent one of (111) HfO2 films with Ce, Y or Zr: 2.1 times as large on 5 values (mark 20%); the changes are 46% off; 2 of 2 go the right way. This missed our marks. A remanent value counts only the part of a film that is polar and switches."], "members": [{"member": "n = 0 (Hf16Zr16O64)", "r²SCAN+rVV10": 67.3, "r²SCAN": 68.5, "PBEsol": 67.0, "LDA": 66.7}, {"member": "n = 1 (Zr15Hf14Y2TiO63)", "r²SCAN+rVV10": 67.6, "r²SCAN": 68.7, "PBEsol": 67.3, "LDA": 67.4}, {"member": "n = 2 (Hf13Zr13Y4Ti2O62)", "r²SCAN+rVV10": 70.4, "r²SCAN": 70.9, "PBEsol": 70.4, "LDA": 71.1}], "agreement": {"margin": 0.3, "all methods": {"on_each_member's_sign": {"agree": 3, "disagree": 0}, "on_each_pair's_order": {"agree": 2, "disagree": 0, "too_close_to_tell": 1}}, "r²SCAN against r²SCAN+rVV10": {"on_each_member's_sign": {"agree": 3, "disagree": 0}, "on_each_pair's_order": {"agree": 2, "disagree": 0, "too_close_to_tell": 1}, "mean_difference": 0.933, "mean_absolute_difference_as_percent_of_the_mean_size": 1.4, "mean_absolute_difference_in_changes_between_members_as_percent_of_their_mean_size": 22.6}, "PBEsol against r²SCAN+rVV10": {"on_each_member's_sign": {"agree": 3, "disagree": 0}, "on_each_pair's_order": {"agree": 2, "disagree": 0, "too_close_to_tell": 1}, "mean_difference": -0.2, "mean_absolute_difference_as_percent_of_the_mean_size": 0.3, "mean_absolute_difference_in_changes_between_members_as_percent_of_their_mean_size": 9.7}, "LDA against r²SCAN+rVV10": {"on_each_member's_sign": {"agree": 3, "disagree": 0}, "on_each_pair's_order": {"agree": 2, "disagree": 0, "too_close_to_tell": 1}, "mean_difference": -0.0333, "mean_absolute_difference_as_percent_of_the_mean_size": 0.7, "mean_absolute_difference_in_changes_between_members_as_percent_of_their_mean_size": 41.9}}}]}